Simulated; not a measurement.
{"formula": "SrMgCo(PO4)2", "space_group": "P-1", "property": "electronic permittivity and Born charges", "method": {"name": "HSE06 perturbation theory, with the ions held, on the structure from r²SCAN+U (U = 2.3 eV on Co), in its magnetic order", "program": "dft", "known_error": "In our tests of HSE06 on 15 magnetic insulators, beside four in which it gave no value or didn't finish, the electronic permittivity was typically 6% from the measured one, and no crystal's mean error was much over 10%, except in two compounds of Eu, whose values were 20 and 51% too high."}, "notes": ["The indices and the reflectance, at normal incidence, hold well below the gap and above the vibrations, and the polarisability is by Clausius and Mossotti's relation. A single permittivity is a mean over directions, and the single index and the reflectance follow from the mean electronic permittivity. The principal indices are listed lowest first, and the birefringence is their spread.", "Tensors have x along a and y in the plane of a and b, and a Born tensor is that of the atom at its site's listed position, with a row for each direction of the field. An element's sites are numbered in the structure's order.", "The structure's stability wasn't tested in HSE06.", "The remaining notes are on the crystal's structure and ground state.", "In our tests on oxides, the gap in r²SCAN with a U missed measured ones by 0.5 eV on average, and was about as often too wide as too narrow.", "r²SCAN+U can choose the wrong magnetic order, or give one to a crystal that really has none."], "values": {"electronic_permittivity": 2.81, "refractive_index": 1.68, "principal_refractive_indices": [1.658, 1.678, 1.692], "birefringence": 0.035, "reflectance_below_the_gap": 0.064, "electronic_polarisability_Å3_per_formula_unit": 13.8, "electronic_permittivity_tensor": [[2.83, 0.03, 0.04], [0.03, 2.78, -0.02], [0.04, -0.02, 2.81]], "born_charges_e": [{"site": "Sr", "mean": 2.63, "tensor": [[2.4, 0.11, -0.01], [0.11, 2.56, 0.12], [0.07, 0.05, 2.92]]}, {"site": "Mg", "mean": 2.16, "tensor": [[2.29, -0.11, 0.02], [-0.03, 2.27, 0.13], [-0.11, 0.06, 1.91]]}, {"site": "Co", "mean": 2.24, "tensor": [[2.3, 0.1, 0.16], [0.15, 2.18, -0.34], [0.29, -0.07, 2.26]]}, {"site": "P1", "mean": 3.43, "tensor": [[3.42, 0, 0.12], [-0.26, 3.7, 0.23], [-0.06, -0.24, 3.18]]}, {"site": "P2", "mean": 3.43, "tensor": [[3.85, 0.24, 0.17], [0.18, 3.03, -0.1], [-0.02, -0.2, 3.41]]}, {"site": "O1", "mean": -1.71, "tensor": [[-1.42, 0.01, 0], [0.08, -1.58, -0.65], [0.12, -0.51, -2.12]]}, {"site": "O2", "mean": -1.81, "tensor": [[-2.3, -0.34, 0.39], [-0.27, -1.56, 0.43], [0.37, 0.36, -1.56]]}, {"site": "O3", "mean": -1.7, "tensor": [[-2.34, -0.27, 0.13], [-0.27, -1.37, -0.12], [0.24, -0.01, -1.39]]}, {"site": "O4", "mean": -1.77, "tensor": [[-1.18, -0.06, 0.06], [-0.02, -2.63, 0.15], [0.05, 0.19, -1.49]]}, {"site": "O5", "mean": -1.68, "tensor": [[-1.42, -0.05, -0.21], [-0.05, -1.33, 0.42], [-0.15, 0.45, -2.3]]}, {"site": "O6", "mean": -1.77, "tensor": [[-1.86, 0.18, -0.49], [0.21, -1.6, 0.12], [-0.55, 0.27, -1.83]]}, {"site": "O7", "mean": -1.76, "tensor": [[-2.13, 0.32, -0.14], [0.33, -1.83, 0.02], [-0.1, 0.03, -1.32]]}, {"site": "O8", "mean": -1.7, "tensor": [[-1.61, -0.11, -0.22], [-0.15, -1.82, -0.41], [-0.14, -0.4, -1.67]]}]}, "structure": {"cell": {"a": 5.5, "b": 6.748, "c": 9.223, "alpha": 110.5, "beta": 101.31, "gamma": 97.89}, "sites": [["Sr", "2i", 0.241, 0.199, 0.4428], ["Mg", "2i", 0.496, 0.4036, 0.1549], ["Co", "2i", 0.1348, 0.8503, 0.0568], ["P", "2i", 0.1101, 0.574, 0.2617], ["P", "2i", 0.3449, 0.0259, 0.8017], ["O", "2i", 0.1226, 0.4108, 0.0965], ["O", "2i", 0.1205, 0.9493, 0.8628], ["O", "2i", 0.1462, 0.4807, 0.7023], ["O", "2i", 0.1549, 0.8033, 0.2635], ["O", "2i", 0.2499, -0.0001, 0.6292], ["O", "2i", 0.3379, 0.5481, 0.3763], ["O", "2i", 0.4544, 0.1159, 0.1874], ["O", "2i", 0.4877, 0.2625, 0.9181]], "relaxed_in": "r²SCAN+U (U = 2.3 eV on Co)", "starting_structure": "a calculated one from the Materials Project"}, "ground_state": {"method": "r²SCAN+U", "program": "dft", "energy_above_hull_meV_per_atom": 9, "magnetic_order": "antiferromagnetic"}, "run_times": {"this_property": ["HSE06 single point (52 atoms, 8 k-points, spin-polarised): 38 min on 16 vCPUs (AMD EPYC).", "HSE06 DFPT permittivity and Born charges with their ground state (52 atoms, 8 k-points, further k-points of its own for the field's response, spin-polarised): 27 min on 32 vCPUs (Intel Xeon).", "Together these used 25 vCPU-hours."]}}